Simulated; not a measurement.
{"formula": "SrMn(CO3)2", "space_group": "R-3", "property": "lattice thermal conductivity", "of": {"temperature_K": 300}, "method": {"name": "harmonic phonons by finite displacements in r²SCAN+U", "program": "Our DFT code for the forces and phonopy 4.13 for the interpolation, with our own scripts for the force constants and sums", "known_error": "In our tests of r²SCAN, 11 of 136 crystals with a measured structure had an imaginary mode, and in 7 crystals whose lowest mode was at 20i to 73i cm⁻¹, VASP's lay within 9 cm⁻¹ of it."}, "notes": ["Its magnetic state has less symmetry than its space group, as has any distortion that comes with it, which can split modes, and where it makes two kinds of one named point, the softer is listed.", "Wavevectors q are in the reciprocal axes of the conventional cell.", "The remaining notes are on the crystal's structure and ground state.", "In our tests on oxides of divalent Mn or Ni, the gap in r²SCAN with a U was mostly too narrow, by up to 1.8 eV.", "r²SCAN+U can choose the wrong magnetic order, or give one to a crystal that really has none."], "structure": {"cell": {"a": 4.991, "c": 16.884}, "sites": [["Sr", "3a", 0, 0, 0], ["Mn", "3b", 0, 0, 0.5], ["C", "6c", 0, 0, 0.2423], ["O", "18f", 0.0448, 0.2771, 0.2436]], "relaxed_in": "r²SCAN+U (U = 1.7 eV on Mn)", "starting_structure": "a calculated one from the Alexandria database"}, "values": {"conductivity_W_per_m_K": null}, "ground_state": {"method": "r²SCAN+U", "program": "our DFT code", "energy_above_hull_meV_per_atom": 19, "magnetic_order": "antiferromagnetic"}, "notes_on_the_results": {"notes": ["No conductivity was calculated, since the Boltzmann equation needs every phonon to be real.", "There are imaginary modes at 3 of the 8 wavevectors that were calculated. The lowest calculated mode is 35i cm⁻¹ at q = (0, 1/2, 1). It has 42% of its kinetic energy on Sr, 41% on O and 13% on Mn, and moves the atoms mostly perpendicular to c. O moves furthest. So the crystal would distort at 0 K, unless zero-point motion prevents it. Heat can make such a structure stable, which harmonic phonons can't show."]}, "run_times": {"this_property": ["Our DFT code, r²SCAN+U single point, 151 runs (spin-polarised): from 7 s (20 atoms, 48 k-points) to 25 s (40 atoms, 24 k-points) on 16 vCPUs (AMD EPYC), summing to 41 min.", "Our DFT code, PBEsol+U single point (20 atoms, 40 k-points, spin-polarised): 11 s on 4 vCPUs (AMD EPYC).", "Our DFT code, PBEsol+U single point (20 atoms, 168 k-points, spin-polarised): 14 s on 16 vCPUs (AMD EPYC).", "Our DFT code, PBEsol+U relaxation (20 atoms, 40 k-points, spin-polarised, 5 steps): 11 s on 16 vCPUs (AMD EPYC).", "Our DFT code, PBEsol+U single point with band energies, 2 runs (20 atoms, 168 k-points, spin-polarised): 19 s (bands at 51 k-points) and 27 s (bands at 177 k-points) on 16 vCPUs (AMD EPYC).", "Our DFT code, PBEsol+U DFPT permittivity and Born charges with their ground state (20 atoms, 40 k-points, further k-points of its own for the field's response, spin-polarised): 25 s on 16 vCPUs (AMD EPYC).", "phonopy, phonon spectrum and thermal properties from given force constants (10 atoms): 5 s on 4 vCPUs (AMD EPYC).", "phonopy, phonon density of states from given force constants (10 atoms): 3 s on 4 vCPUs (AMD EPYC).", "Together these used 11 vCPU-hours."]}}